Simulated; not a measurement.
{"formula": "EuTiO3", "space_group": "Pm-3m", "property": "the elastic constants, and the bulk, shear and Young's moduli", "method": {"name": "small strains, starting from the crystal as relaxed in r²SCAN+D3", "program": "our DFT code", "run_in": "r²SCAN+D3", "as_run": ["Our DFT code strained the relaxed crystal, in r²SCAN+D3."], "in_general": "The cell is strained slightly along each independent direction, its atoms are relaxed, and the elastic constants are read from the stresses, in the ground state's own method and magnetic order. The moduli are Hill's means for a dense polycrystal at 0 K. They say how a perfect crystal gives at first, and nothing of when it yields or breaks. Our DFT code, VASP or ABINIT gives the forces and stresses, and our own scripts fit the constants to them. Outside our DFT code they also relax the atoms, and they correct VASP's stress for its cutoff.", "caveats": ["The ground state's runs didn't search the filling of the open d or f shell, so a state of lower energy, perhaps with a gap, may have been missed."]}, "notes": ["Our DFT code strained the relaxed crystal, in r²SCAN+D3."], "values": {"bulk_modulus_in_GPa": 200, "shear_modulus_in_GPa": 117, "Young's_modulus_in_GPa": 294}, "structure": {"cell": {"a": 3.887}, "sites": [["Eu", "1a", 0, 0, 0], ["Ti", "1b", 0.5, 0.5, 0.5], ["O", "3c", 0, 0.5, 0.5]], "relaxed_in": "r²SCAN+D3", "starting_structure": "a measured one from the Crystallography Open Database"}, "notes_on_the_results": {"notes": ["Elastic constants in GPa (atoms relaxed under strains of about 2%): C₁₁ = 377, C₁₂ = 112, C₄₄ = 108.", "A polycrystal, by Hill's mean: bulk modulus 200 GPa, shear modulus 117 GPa, Young's modulus 294 GPa, Poisson's ratio 0.26."]}, "run_times": {"this_calculation": ["Our DFT code, r²SCAN+D3 relaxation in a fixed cell for the elastic constants, 3 runs (10 atoms, 13×13×13 k-mesh, spin-polarised, 1 step): 26 s to 2.0 min each on 16 vCPUs, summing to 3.6 min."]}}